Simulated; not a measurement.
{"formula": "C18H48Ge4Si", "space_group": "R3", "property": "Bader charges", "method": {"name": "r²SCAN+rVV10, with Bader's analysis of the density", "program": "our DFT code", "known_error": "In our tests on over 100 crystals, our DFT code's and VASP's mean charges of an element differed by 0.01 e in the median, and by about 0.3 e at most, in perchlorates, where our DFT code's match a calculation with all the electrons."}, "notes": ["Sites are numbered by element in the order of the structure's list, and are given only where an element's atoms differ by 0.05 e or more.", "A Bader charge is not an oxidation state: in a salt it's usually smaller, and in an alloy it also counts how the atoms share the space.", "Our own script averages the atoms' charges, and gives any maximum of the density on a bond between two like atoms of a non-metal or metalloid to those atoms.", "The remaining notes are on the crystal's structure and ground state.", "In a crystal of molecules, the gap in r²SCAN+rVV10 was typically 35 to 45% narrower than by G₀W₀ in our tests."], "structure": {"cell": {"a": 14.343, "c": 10.739}, "sites": [["Ge", "3a", 0, 0, -0.0012], ["Ge", "9b", 0.0618, 0.8854, 0.09], ["Si", "3a", 0, 0, 0.776], ["C", "9b", 0.0216, 0.1362, 0.7238], ["C", "9b", 0.0323, 0.8686, 0.2694], ["C", "9b", 0.0511, 0.269, 0.0693], ["C", "9b", 0.0534, 0.1646, 0.587], ["C", "9b", 0.078, 0.6724, 0.689], ["C", "9b", 0.1879, 0.4435, 0.421], ["H", "9b", 0.0126, 0.7385, 0.9239], ["H", "9b", 0.0256, 0.6947, 0.0738], ["H", "9b", 0.039, 0.8707, 0.5641], ["H", "9b", 0.0454, 0.2853, 0.9712], ["H", "9b", 0.0542, 0.1118, 0.314], ["H", "9b", 0.063, 0.2436, 0.5653], ["H", "9b", 0.0766, 0.8331, 0.3115], ["H", "9b", 0.0886, 0.1957, 0.7811], ["H", "9b", 0.1015, 0.3455, 0.117], ["H", "9b", 0.1021, 0.4059, 0.7764], ["H", "9b", 0.1144, 0.008, 0.5241], ["H", "9b", 0.1083, 0.3769, 0.396], ["H", "9b", 0.1237, 0.7597, 0.7004], ["H", "9b", 0.1848, 0.1314, 0.2868], ["H", "9b", 0.2007, 0.4361, 0.52], ["H", "9b", 0.1848, 0.7526, 0.3695]], "relaxed_in": "r²SCAN+rVV10", "starting_structure": "a measured one from the Crystallography Open Database"}, "values": {"mean_charges_e": {"Ge": 0.8, "Si": 2.35, "C": -0.33, "H": 0.01}, "charges_of_unlike_sites_e": {"Ge1": -0.31, "Ge2": 1.17, "C1": -0.66, "C2": -0.43, "C3": -0.43, "C4": -0.01, "C5": -0.43, "C6": -0.02}, "mean_basin_volumes_Å3": {"Ge": 17.1, "Si": 7.4, "C": 11.4, "H": 7.2}}, "ground_state": {"method": "r²SCAN+rVV10", "program": "our DFT code", "energy_above_hull_meV_per_atom": 68, "magnetic_order": "none"}, "run_times": {"this_property": ["Our DFT code, r²SCAN+rVV10 single point with Bader charges (71 atoms, 4×4×4 k-mesh): 24 s on 16 vCPUs (AMD EPYC)."]}}